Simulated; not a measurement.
{"formula": "ErAgGe", "space_group": "P-62m", "property": "electric field gradients and quadrupole couplings", "method": {"name": "r²SCAN", "program": "our DFT code", "known_error": "In our tests on 74 crystals, 83 quadrupole couplings of various elements lay typically 10% from the measured ones, and within 25% four times in five, though small ones can be far off."}, "notes": ["The gradients are for atoms at rest. Vzz is the tensor's principal value of largest size. A coupling is the size of eQVzz/h, for the isotope's tabulated quadrupole moment Q (Stone, IAEA, INDC(NDS)-0833, 2021). A site's number counts its element's sites in the structure's order.", "In our tests on five metals of lanthanides with 4f in the core, each relaxed in both codes, our DFT code's and VASP's gradients at atoms other than the lanthanide and Pt differed by up to a quarter, and small ones and their asymmetries by more.", "Any hyperfine field from the 4f moments of Er is left out.", "The remaining notes are on the crystal's structure and ground state.", "Er is calculated as trivalent, with its 4f electrons held in the core, so their moment and levels are left out. Its PAW file is pslibrary's, regenerated with an added f projector that was set by agreement with VASP."], "caution": "Some of these results are doubtful; see the notes after them.", "structure": {"cell": {"a": 7.077, "c": 4.163}, "sites": [["Er", "3f", 0.4156, 0, 0], ["Ag", "3g", 0.7481, 0, 0.5], ["Ge", "1a", 0, 0, 0], ["Ge", "2d", "1/3", "2/3", 0.5]], "relaxed_in": "r²SCAN", "starting_structure": "a measured one from the Crystallography Open Database"}, "values": {"sites": {"Er": {"Vzz_1e21_V_per_m2": null}, "Ag": {"Vzz_1e21_V_per_m2": -1.62, "asymmetry": 0.13}, "Ge1": {"Vzz_1e21_V_per_m2": 4.59, "asymmetry": 0.0, "Vzz_axis": "along c", "isotope": "73Ge", "quadrupole_coupling_size_MHz": 21.7, "highest_NQR_line_MHz": 3.62}, "Ge2": {"Vzz_1e21_V_per_m2": -7.0, "asymmetry": 0.0, "Vzz_axis": "along c", "isotope": "73Ge", "quadrupole_coupling_size_MHz": 33.2, "highest_NQR_line_MHz": 5.53}}}, "ground_state": {"method": "r²SCAN", "program": "our DFT code", "energy_above_hull_meV_per_atom": 0, "magnetic_order_without_4f_moments": "none"}, "notes_on_the_results": {"notes": ["In 10²¹ V/m², Vzz comes out as +6.49 (asymmetry 0.57) at Er. That isn't given as a value, since the 4f electrons are frozen as a round shell, which leaves out their own gradient.", "By Löwdin's projections, Ge1's p orbital along the axis of Vzz holds 1.16 electrons, and the two across it 1.18 each on average; Ge2's p orbital along the axis of Vzz holds 1.18 electrons, and the two across it 1.14 each on average. These counts move charge from anions to cations, so they compare only between sites with like neighbours, and to about 0.03 electron. In our tests an imbalance of under 0.2 electron followed the gradient poorly.", "At Ag, a coarser mesh of k-points may change the gradient by up to a quarter, or by 0.04 × 10²¹ V/m² where it is small.", "The remaining notes are on the crystal's structure and ground state.", "Learned potentials relaxed some other structures of this formula and put them higher, and DFT didn't calculate them, so one may still be lower."]}, "run_times": {"this_property": ["Our DFT code, r²SCAN single point with electric field gradients (9 atoms, 2,880 k-points): 24 s on 16 vCPUs (AMD EPYC).", "Our DFT code, r²SCAN single point with electric field gradients (9 atoms, 1,215 k-points): 43 s on 4 vCPUs (AMD EPYC).", "Our DFT code, r²SCAN single point (9 atoms, 588 k-points): 33 s on 4 vCPUs (AMD EPYC).", "Together these used 11 vCPU-minutes."]}}